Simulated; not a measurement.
{"formula": "Na3Mg(CO3)(PO4)", "space_group": "P2_1/m", "property": "lattice thermal conductivity", "of": {"temperature_K": 300}, "method": {"name": "the phonons' Boltzmann equation with three-phonon, four-phonon and isotope scattering, and wave-like tunnelling between branches, on forces from r²SCAN", "program": "The DFT code, and phono3py 4.13, with our own scripts for the force constants, the four-phonon rates and the isotopes' scattering", "known_error": "In our test of r²SCAN near 300 K on 44 crystals that are bonded in three dimensions, it lay typically 13% above single crystals' measured values and 50% above polycrystals', and one in ten was off by a factor of 2. Our first tests had four-phonon rates from the quartic constants alone. With this record's method, on r²SCAN's or r²SCAN+rVV10's forces from the DFT code, 68 crystals' conductivities near 300 K lay a median of 12% above their measured values, and missed them by a factor of 1.3 on average. Most of those have no molecular ion."}, "notes": ["The crystal is taken as perfectly ordered, and any mixing of its elements on one kind of site, as in a solid solution, would usually lower the conductivity, and greatly if their masses differ widely.", "The conductivity is a mean over directions, for the perfect lattice as it is at 0 K, whether or not that survives to this temperature.", "The force constants were fitted to the forces in 70 randomly displaced supercells, with Born charges found by perturbation theory with r²SCAN.", "The strongest bonds set the cubic forces' share, which says little of a loosely held atom.", "The carriers' medians are weighted by the heat that each mode carries, and that of the free path needn't be the product of the other two. These medians follow whichever modes still carry the heat, so more scattering can raise them.", "Branches are counted from the lowest at each wavevector.", "The phonons' mesh has 245 wavevectors, and a listed mode's share of the heat is that of all its equivalent wavevectors together. The modes nearest Γ also stand for the longer waves that the mesh misses, so their shares, and those of the lowest frequencies, depend on the mesh.", "Tunnelling between branches is in the conductivity, and is left out of the shares of the heat and of the medians.", "An element's sites are numbered in the order in which the structure lists them.", "Wavevectors q are in the reciprocal axes of the conventional cell.", "The remaining notes are on the crystal's structure and ground state.", "The gap in r²SCAN is typically 20 to 30% too narrow, by our tests."], "caution": "Some of these results are doubtful; see the notes after them.", "values": {"conductivity_W_per_m_K": 2.0, "conductivity_by_axis_W_per_m_K": {"a": 1.8, "b": 2.4, "c": 1.9}, "isotopically_pure_conductivity_W_per_m_K": 2.0, "conductivity_in_100_nm_grains_W_per_m_K": 1.8, "conductivity_by_axis_within_one_100_nm_grain_W_per_m_K": {"a": 1.6, "b": 2.1, "c": 1.7}, "frequency_below_which_heat_is_carried_in_100_nm_grains_cm-1": {"50%": 71, "90%": 220}, "percent_of_heat_by_the_lowest_three_branches_in_100_nm_grains": 58, "lattice_thermal_diffusivity_mm2_per_s": 0.81, "isochoric_heat_capacity_MJ_per_m3_K": 2.49, "heat_carriers": {"median_free_path_nm": 11, "median_speed_km_per_s": 3.2, "median_lifetime_ps": 2.8, "percent_of_heat_capacity_that_carries_half_the_heat": 0.77}, "frequency_below_which_heat_is_carried_cm-1": {"50%": 64, "90%": 205}, "percent_of_heat_by_frequency_cm-1": {"0 to 50": 31, "50 to 100": 40, "100 to 150": 12, "150 to 200": 6, "200 to 250": 4, "250 to 300": 2, "over 300": 5}, "percent_of_heat_by_branch": {"1": 25, "2": 22, "3": 16, "4": 7, "5": 2, "6": 2, "7 to 78": 26}, "modes_that_carry_the_most_heat": [{"branch": 3, "at": "q = (0, 1/7, 0)", "equivalent_wavevectors": 2, "frequency_cm-1": 48, "speed_km_per_s": 6.4, "lifetime_ps": 8.7, "percent_of_heat": 4.3}, {"branch": 3, "at": "q = (0, 0, 1/5)", "equivalent_wavevectors": 2, "frequency_cm-1": 57, "speed_km_per_s": 7.3, "lifetime_ps": 5.8, "percent_of_heat": 4.0}, {"branch": 2, "at": "q = (0, 1/7, 1/5)", "equivalent_wavevectors": 4, "frequency_cm-1": 42, "speed_km_per_s": 3.9, "lifetime_ps": 7.5, "percent_of_heat": 2.5}, {"branch": 1, "at": "q = (0, 1/7, 2/5)", "equivalent_wavevectors": 4, "frequency_cm-1": 50, "speed_km_per_s": 5.5, "lifetime_ps": 4.4, "percent_of_heat": 2.5}, {"branch": 3, "at": "q = (0, 1/7, 1/5)", "equivalent_wavevectors": 4, "frequency_cm-1": 61, "speed_km_per_s": 4.9, "lifetime_ps": 4.2, "percent_of_heat": 2.3}, {"branch": 1, "at": "q = (0, 1/7, 0)", "equivalent_wavevectors": 2, "frequency_cm-1": 13, "speed_km_per_s": 2.7, "lifetime_ps": 26, "percent_of_heat": 2.2}, {"branch": 3, "at": "q = (1/7, 0, 0)", "equivalent_wavevectors": 2, "frequency_cm-1": 58, "speed_km_per_s": 6.0, "lifetime_ps": 3.7, "percent_of_heat": 2.2}, {"branch": 2, "at": "q = (1/7, 1/7, 0)", "equivalent_wavevectors": 4, "frequency_cm-1": 47, "speed_km_per_s": 3.6, "lifetime_ps": 5.6, "percent_of_heat": 1.9}], "heat_capacity_weighted_anharmonic_linewidth_percent_of_frequency": 3.7, "cubic_forces_at_classical_thermal_displacements_percent_of_harmonic": 14, "four_phonon_percent_of_heat_carrying_phonons_scattering": 15, "tunnelling_percent_of_conductivity": 27}, "structure": {"cell": {"a": 5.126, "b": 6.606, "c": 8.805, "beta": 90.31}, "sites": [["Na", "2e", 0.2367, 0.25, 0.0815], ["Na", "4f", 0.2517, 0.505, 0.7349], ["Mg", "2e", 0.7834, 0.25, 0.6467], ["C", "2e", 0.7313, 0.25, 0.936], ["P", "2e", 0.2939, 0.25, 0.415], ["O", "2e", 0.1503, 0.25, 0.5674], ["O", "2e", 0.5268, 0.25, 0.8499], ["O", "2e", 0.5914, 0.25, 0.4467], ["O", "2e", 0.7104, 0.25, 0.0812], ["O", "2e", 0.9576, 0.25, 0.8728], ["O", "4f", 0.2231, 0.0623, 0.3189]], "relaxed_in": "r²SCAN", "starting_structure": "a calculated one from the Materials Project"}, "ground_state": {"method": "r²SCAN", "program": "dft", "energy_above_hull_meV_per_atom": 0, "magnetic_order": "none"}, "notes_on_the_results": {"notes": ["The isotopes' scattering is by Tamura's formula, with each atom's density of modes from our own sum over 12,820 wavevectors, in place of phono3py's widths.", "The four-phonon rates are our own sum of the golden rule. Beside the quartic constants, their amplitude has the cubic ones in second order, which cancel much of the quartic term where stiff bonds swing.", "Resonances, which the three-phonon rates already count, are subtracted from the four-phonon ones, and a rate that then falls below zero is set to zero.", "The value along c is rough, since in the relaxation-time approximation it changes by 21% between a coarser mesh of phonons and this one.", "The conductivity would be 15% higher without four-phonon scattering, and unchanged in the relaxation-time approximation.", "Our own correction for the longest sound waves, which phono3py's mesh samples poorly, gives 12% of the conductivity.", "The grains' walls are taken to scatter every phonon. The conductivity in grains includes 0.54 W/(m K) of tunnelling, which was calculated again with the walls' scattering added to the modes' widths. The values by axis within one grain include tunnelling.", "Tunnelling isn't calculated again for the mean values without four-phonon scattering and with one isotope of each element, but is held at 0.54 W/(m K).", "By the fitted force constants, the lowest optical mode at Γ is 66 cm⁻¹, with 68% of its kinetic energy on Na (52% on Na1 and 16% on Na2) and 28% on O (12% on O4); and the lowest mode of the waves that double the cell, at q = (0, 0, 1/2), is 19 cm⁻¹, moving the atoms mostly along b, with 50% of its kinetic energy on O (15% on O6), 23% on Na (19% on Na2), 15% on P and 13% on Mg. Under 40 cm⁻¹ the fit can be off by tens of cm⁻¹, and can hide a weak instability. A mode can be low because its atoms are heavy, so these shares needn't show which atom is held most loosely.", "In its harmonic spectrum, by frozen waves, a mode at Γ or on the zone's boundary is too soft, beside the calculation's noise, to be sure of its frequency or that it's real.", "The remaining notes are on the crystal's structure and ground state.", "Learned potentials relaxed some other structures of this formula and put them higher, and DFT didn't calculate them, so one may still be lower."]}, "run_times": {"this_property": ["Drawing of randomly displaced supercells: 3 s on 4 vCPUs (AMD EPYC).", "r²SCAN single point, 74 runs: from 6 s (104 atoms, 2 k-points) to 23 s (130 atoms, 6 k-points) on 16 vCPUs (AMD EPYC), summing to 14 min.", "r²SCAN DFPT permittivity and Born charges with their ground state (26 atoms, 36 k-points, further k-points of its own for the field's response): 22 s on 16 vCPUs (AMD EPYC).", "phono3py and our own script, phonon Boltzmann transport with three-phonon scattering and randomly sampled four-phonon processes, after a fit of force constants to given forces (26 atoms, 245 three-phonon q-points): 18 min on 16 vCPUs (AMD EPYC).", "Together these used 8.7 vCPU-hours."]}}